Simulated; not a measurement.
{"material": "amorphous SiO₂/largely crystalline HfO₂ with an oxide layer of 50% Mg and 50% Y", "family": "dipole layers between amorphous silica and largely crystalline hafnia", "design": {"dopant": "Mg", "codopant": "Y", "share": 50}, "added_cations_1e14_per_cm2": {"Mg": 3.63, "Y": 3.63}, "method": "Learned potentials made this structure. NEP89 quenched the two films, and PET-MAD relaxed them, and then, with every mass set to 25 u, melted the middle of the stack at 5000 K, held it at 3200 K for 4.5 ps, cooled it to 1400 K in 9 ps and then to 100 K, and relaxed it. r²SCAN at 500 eV (PAW, Γ point, dipole correction) then relaxed it for up to 12 steps, towards 0.12 eV/Å. Atoms tagged 0 stayed where the potentials put them, and those tagged 2 moved as one body. The undoped stacks' and crystalline oxides' values were calculated beforehand in the DFT code, with the same PAW files. A threshold shift is the vacuum step of a blank, which is the same stack with a layer of HfO₂, less this stack's.", "check_against_measurements": "This method missed its check: for six elements, differences between mean shifts were 0.32 V off, where 0.25 was allowed and predicting no change gives 0.44. That supports a large change's direction, and not its size. The other quantities are unchecked. Measured with Y alone, in other stacks: −0.14 V for 0.1 nm of its oxide, and −0.22 V for 0.7 nm (Zheng et al., IEEE Transactions on Electron Devices, 2022).", "limits": "There is no silicon channel, gate metal or fixed charge, and the layer was put at the interface by hand. The potentials have no explicit long-range electrostatics. PET-MAD's energies favour large dipoles more than r²SCAN's do, so it probably exaggerates differences between layers. The slab's free faces can set its gap. The melt's height is fixed by an assumed volume for each oxide, which the added thickness mostly repeats.", "note": "This is one small glass. Its step scatters from glass to glass by 0.6 to 1.2 V, depending on the layer, so only the mean of many is a prediction. A state's shares are as the DFT code divides it among the atoms, and another division would give other shares.", "zero_of_the_shifts": "The blank only adds HfO₂ to HfO₂, which should shift nothing, yet its vacuum step lies 0.26 ± 0.05 V from that of the stack with no layer, for an unknown cause. So the zero of these shifts is unsure by about that much, and those from the blank were mostly more negative than the measured ones.", "threshold_shift_of_all_cells_V": {"mean": -0.422, "standard_error": 0.072, "cells": 128, "mean_from_the_stack_with_no_layer": -0.158}, "r2SCAN": {"vacuum_step_hafnia_less_silica_eV": -0.437, "slab_gap_eV": 3.84, "highest_filled_state_shares": {"O": 0.94, "Si": 0.0, "Hf": 0.05, "Mg": 0.0, "Y": 0.01}, "lowest_empty_state_shares": {"O": 0.6, "Si": 0.11, "Hf": 0.07, "Mg": 0.07, "Y": 0.16}, "threshold_shift_V": -1.403, "largest_force_left_eV_per_angstrom": 0.295, "dopants": {"Mg": {"effective_coordination_number": 4.09, "oxygen_bond_angstrom": 1.991, "share_of_its_oxygens_on_Si": 0.21, "share_of_its_oxygens_on_Hf": 0.79}, "Y": {"effective_coordination_number": 5.63, "oxygen_bond_angstrom": 2.254, "share_of_its_oxygens_on_Si": 0.29, "share_of_its_oxygens_on_Hf": 0.79}}, "Si_O_Si_bridges": 43, "oxygens_on_one_Si": 10, "O_O_bonds": 0}, "structure_from_the_learned_potentials": {"cell_angstrom": [10.5, 10.5, 29.0], "elements": "O Si O Si O O Si Si O Si O Si O O O O Si O O O O Si Si O O O Si O O O O O Si O O O O Si O O O O Si O O Si Si Si O O O Si O O Si O O O O O O Si Si O O O O O Si Si Si Si O Hf O O Hf O O O Hf Hf O O O Hf O Hf O Hf O O Hf O O O O Hf O O O O O Hf Hf O O Hf Hf O O Hf Hf O Hf O O Hf O O O O O O O O Hf O Hf O Hf O O O O O O Hf O O O Hf Hf Hf Mg O Mg O Y O Y Mg O O Y O O Y Mg O O O", "tags": "001110000111110001010111100110010101011101101011111100110110000000000011112222222112121111212222121111112121222222222121111222211122121211112111111111111111111111", "positions_angstrom": [[10.264, 2.8, 5.62], [2.263, 7.018, 7.165], [3.801, 9.054, 12.776], [4.873, 6.375, 15.186], [4.192, 7.193, 11.014], [3.798, 2.827, 8.41], [10.419, 5.594, 7.66], [8.931, 3.667, 6.129], [3.517, 6.931, 6.162], [4.748, 7.728, 12.463], [5.537, 2.34, 9.882], [4.225, 3.34, 9.857], [8.353, 7.742, 14.944], [1.838, 3.256, 13.193], [2.628, 7.058, 8.745], [5.298, 7.05, 7.986], [6.586, 6.3, 8.578], [3.389, 10.451, 15.877], [7.691, 7.498, 8.643], [8.981, 6.14, 10.697], [1.378, 5.684, 6.982], [9.852, 0.537, 12.692], [3.222, 10.01, 11.615], [9.218, 2.296, 10.025], [8.6, 1.554, 12.461], [4.754, 1.205, 6.468], [3.985, 2.627, 6.805], [7.143, 0.749, 10.58], [9.352, 9.638, 13.286], [5.816, 10.239, 8.439], [1.142, 0.468, 6.251], [4.442, 0.02, 10.641], [9.658, 3.0, 8.691], [0.082, 0.337, 11.237], [2.437, 2.69, 6.257], [0.848, 3.057, 15.704], [10.167, 6.987, 8.437], [7.605, 5.258, 11.245], [4.059, 4.946, 9.717], [2.548, 0.812, 12.303], [7.506, 3.908, 5.343], [2.008, 9.199, 10.877], [5.689, 0.686, 9.83], [3.308, 9.922, 7.561], [7.509, 3.629, 11.202], [5.055, 7.336, 6.398], [0.599, 9.672, 10.205], [9.084, 7.378, 9.537], [6.54, 5.752, 10.128], [6.269, 8.156, 12.467], [9.803, 8.633, 10.267], [0.492, 2.962, 14.142], [1.452, 8.335, 6.657], [1.031, 9.946, 8.657], [3.171, 6.29, 10.12], [0.215, 1.326, 13.89], [5.306, 8.948, 6.175], [1.888, 5.893, 11.005], [9.882, 3.972, 13.57], [5.923, 6.235, 5.533], [10.247, 4.506, 8.843], [1.723, 9.815, 7.236], [6.281, 4.722, 6.104], [6.855, 5.044, 7.594], [4.933, 3.802, 6.176], [8.547, 2.899, 7.512], [9.44, 5.187, 6.439], [0.447, 2.175, 8.105], [0.943, 2.064, 6.536], [4.836, 10.209, 7.133], [3.084, 2.304, 12.65], [7.998, 2.076, 11.059], [0.888, 5.08, 20.027], [0.306, 8.916, 17.882], [0.602, 6.439, 23.594], [0.597, 8.881, 23.655], [9.352, 2.493, 23.232], [2.348, 6.488, 21.635], [4.098, 6.438, 23.592], [2.349, 1.241, 21.651], [2.348, 7.734, 23.224], [4.09, 3.848, 17.77], [9.614, 5.37, 17.99], [9.348, 9.213, 21.842], [0.622, 9.253, 15.921], [5.851, 2.493, 23.233], [2.306, 5.036, 17.836], [4.94, 0.942, 15.272], [4.156, 10.477, 20.035], [2.403, 6.569, 19.451], [5.846, 6.492, 21.634], [1.603, 2.27, 18.137], [0.601, 5.076, 22.117], [2.349, 3.959, 21.836], [7.6, 8.881, 23.657], [0.6, 3.638, 23.651], [2.077, 7.563, 17.444], [9.349, 7.737, 23.225], [7.762, 5.168, 19.889], [7.42, 0.003, 19.966], [0.508, 7.648, 19.531], [5.591, 9.774, 17.897], [6.304, 7.218, 18.365], [9.155, 1.048, 19.376], [4.099, 10.328, 22.133], [0.531, 0.241, 20.053], [9.352, 6.489, 21.638], [9.056, 6.846, 19.528], [7.6, 10.329, 22.135], [5.851, 3.964, 21.838], [7.6, 1.196, 23.61], [2.35, 2.491, 23.233], [0.599, 10.328, 22.134], [9.353, 3.959, 21.834], [7.603, 5.075, 22.114], [0.603, 1.194, 23.61], [4.097, 8.879, 23.653], [0.583, 4.052, 18.404], [4.1, 1.193, 23.608], [7.725, 5.59, 12.805], [3.874, 2.541, 19.288], [6.456, 6.181, 15.365], [8.225, 4.316, 16.087], [5.85, 9.217, 21.846], [7.603, 3.638, 23.648], [5.85, 1.245, 21.651], [5.848, 7.735, 23.224], [3.971, 5.283, 19.891], [7.956, 3.996, 18.04], [6.413, 10.117, 15.041], [4.099, 5.075, 22.116], [2.348, 9.214, 21.842], [9.948, 0.304, 17.705], [9.35, 1.24, 21.652], [8.965, 8.123, 17.848], [7.598, 6.441, 23.588], [9.599, 2.986, 19.16], [2.41, 1.052, 19.568], [7.667, 7.972, 20.336], [4.836, 2.236, 16.777], [4.099, 3.636, 23.649], [8.41, 5.689, 14.686], [3.666, 8.945, 17.412], [5.968, 8.7, 19.664], [7.436, 9.107, 13.622], [5.929, 4.323, 18.182], [5.866, 5.731, 19.594], [4.583, 7.776, 16.026], [0.294, 5.511, 12.272], [3.929, 5.233, 15.865], [5.734, 1.371, 19.161], [10.166, 8.362, 14.557], [0.053, 6.458, 14.196], [4.386, 6.618, 13.642], [1.221, 0.893, 16.32], [3.929, 7.981, 19.275], [2.144, 10.14, 18.099], [6.946, 8.267, 16.571], [2.168, 6.072, 16.175], [7.577, 2.03, 18.278], [3.471, 2.994, 11.242], [4.259, 2.071, 13.74]]}, "structure_after_r2SCAN": {"cell_angstrom": [10.5, 10.5, 29.0], "elements": "O Si O Si O O Si Si O Si O Si O O O O Si O O O O Si Si O O O Si O O O O O Si O O O O Si O O O O Si O O Si Si Si O O O Si O O Si O O O O O O Si Si O O O O O Si Si Si Si O Hf O O Hf O O O Hf Hf O O O Hf O Hf O Hf O O Hf O O O O Hf O O O O O Hf Hf O O Hf Hf O O Hf Hf O Hf O O Hf O O O O O O O O Hf O Hf O Hf O O O O O O Hf O O O Hf Hf Hf Mg O Mg O Y O Y Mg O O Y O O Y Mg O O O", "tags": "001110000111110001010111100110010101011101101011111100110110000000000011112222222112121111212222121111112121222222222121111222211122121211112111111111111111111111", "positions_angstrom": [[10.264, 2.8, 5.62], [2.263, 7.018, 7.165], [3.962, 9.012, 12.65], [4.831, 6.374, 14.892], [4.313, 7.288, 10.767], [3.798, 2.827, 8.41], [10.419, 5.594, 7.66], [8.931, 3.667, 6.129], [3.517, 6.931, 6.162], [4.936, 7.751, 12.202], [5.584, 2.344, 9.829], [4.268, 3.34, 9.837], [8.452, 7.668, 14.602], [2.12, 3.187, 13.399], [2.628, 7.058, 8.745], [5.298, 7.05, 7.986], [6.586, 6.3, 8.578], [3.401, 10.494, 15.357], [7.691, 7.498, 8.643], [8.966, 6.184, 10.684], [1.378, 5.684, 6.982], [9.891, 0.636, 12.561], [3.26, 10.004, 11.606], [9.159, 2.272, 9.98], [8.583, 1.588, 12.419], [4.754, 1.205, 6.468], [3.985, 2.627, 6.805], [7.118, 0.723, 10.605], [9.488, 9.693, 13.105], [5.816, 10.239, 8.439], [1.142, 0.468, 6.251], [4.394, 0.067, 10.568], [9.658, 3.0, 8.691], [0.12, 0.452, 11.106], [2.437, 2.69, 6.257], [0.5, 3.338, 15.477], [10.167, 6.987, 8.437], [7.614, 5.259, 11.226], [4.15, 4.941, 9.656], [2.635, 0.798, 12.353], [7.506, 3.908, 5.343], [1.993, 9.206, 10.928], [5.689, 0.685, 9.816], [3.308, 9.922, 7.561], [7.486, 3.638, 11.172], [5.055, 7.336, 6.398], [0.62, 9.698, 10.198], [9.077, 7.399, 9.527], [6.555, 5.741, 10.106], [6.443, 8.215, 12.092], [9.852, 8.616, 10.288], [0.553, 3.166, 13.886], [1.452, 8.335, 6.657], [1.031, 9.946, 8.657], [3.274, 6.283, 10.05], [0.243, 1.525, 13.669], [5.306, 8.948, 6.175], [2.051, 5.856, 10.981], [10.135, 4.221, 13.123], [5.923, 6.235, 5.533], [10.247, 4.506, 8.843], [1.723, 9.815, 7.236], [6.281, 4.722, 6.104], [6.855, 5.044, 7.594], [4.933, 3.802, 6.176], [8.547, 2.899, 7.512], [9.44, 5.187, 6.439], [0.447, 2.175, 8.105], [0.943, 2.064, 6.536], [4.836, 10.209, 7.133], [3.248, 2.284, 12.631], [7.951, 2.09, 11.029], [0.535, 5.206, 19.327], [0.218, 9.208, 17.586], [0.39, 6.487, 23.001], [0.384, 8.928, 23.063], [9.139, 2.54, 22.64], [2.135, 6.536, 21.043], [3.885, 6.485, 23.0], [2.136, 1.288, 21.059], [2.135, 7.782, 22.632], [3.709, 3.922, 17.513], [9.21, 5.474, 17.018], [9.136, 9.261, 21.25], [0.59, 9.51, 15.607], [5.638, 2.54, 22.64], [2.026, 5.244, 17.247], [5.054, 0.954, 15.108], [3.953, 10.54, 19.457], [2.121, 6.663, 18.869], [5.633, 6.54, 21.042], [1.682, 2.589, 17.626], [0.388, 5.123, 21.524], [2.136, 4.006, 21.243], [7.387, 8.928, 23.065], [0.387, 3.685, 23.059], [1.907, 7.762, 17.02], [9.136, 7.784, 22.633], [7.579, 5.247, 19.302], [7.237, 0.049, 19.401], [0.307, 7.762, 19.062], [5.46, 9.878, 17.339], [6.29, 7.304, 17.864], [8.957, 1.18, 18.808], [3.886, 10.375, 21.541], [0.338, 0.2, 19.423], [9.139, 6.536, 21.046], [8.806, 6.964, 18.966], [7.388, 10.376, 21.543], [5.638, 4.011, 21.246], [7.388, 1.243, 23.018], [2.137, 2.538, 22.641], [0.386, 10.375, 21.541], [9.14, 4.006, 21.241], [7.39, 5.122, 21.522], [0.39, 1.241, 23.017], [3.884, 8.927, 23.061], [0.298, 4.195, 17.572], [3.888, 1.241, 23.016], [7.659, 5.591, 12.777], [3.729, 2.652, 19.074], [6.409, 6.24, 15.264], [7.724, 3.907, 15.523], [5.638, 9.265, 21.253], [7.39, 3.685, 23.055], [5.637, 1.292, 21.059], [5.636, 7.783, 22.632], [3.716, 5.303, 19.251], [7.638, 3.978, 17.505], [6.53, 10.129, 14.697], [3.886, 5.122, 21.524], [2.135, 9.261, 21.25], [9.87, 0.604, 17.163], [9.137, 1.287, 21.06], [8.856, 8.416, 17.437], [7.385, 6.488, 22.996], [9.43, 3.11, 18.513], [2.283, 1.221, 19.045], [7.48, 8.038, 19.893], [4.57, 2.201, 16.592], [3.886, 3.684, 23.057], [8.202, 5.578, 14.677], [3.535, 9.038, 16.91], [5.817, 8.792, 19.12], [7.572, 9.167, 13.276], [5.67, 4.294, 17.757], [5.646, 5.831, 19.005], [4.446, 7.813, 15.58], [0.4, 5.993, 12.166], [3.829, 5.27, 15.489], [5.52, 1.48, 18.689], [10.248, 8.389, 14.397], [0.813, 6.76, 14.079], [4.66, 6.541, 13.28], [1.235, 1.028, 15.833], [3.845, 7.999, 18.744], [2.095, 10.362, 17.572], [6.971, 8.417, 16.128], [2.067, 6.347, 15.552], [7.374, 2.034, 17.761], [3.486, 2.983, 11.194], [4.567, 2.068, 13.526]]}, "run_times": ["melt and quench of 2 cells with the learned potential PET-MAD, 64 runs (162 atoms): 3,751 to 5,517 s each on 4 vCPUs (AMD EPYC).", "r²SCAN relaxation, 128 runs (162 atoms): 134 to 1,151 s each on 16 vCPUs (AMD EPYC, Intel Xeon).", "HSE06 single point, 4 runs (162 atoms): 426 to 586 s each on 16 vCPUs (AMD EPYC)."]}